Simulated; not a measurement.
{"formula": "Ca3Al2Ge2", "space_group": "Immm", "property": "Seebeck coefficient against doping and temperature", "of": {"carriers": "holes"}, "method": {"name": "Boltzmann equation at a constant relaxation time, on HSE06's bands with spin–orbit coupling, as our own script fitted them to its levels and r²SCAN's", "program": "The DFT code and BoltzTraP2 26.3.1", "known_error": "In our tests on five undoped semimetals at 300 K, it had the wrong sign in two, and missed the measured coefficients by 8 to 79 μV/K, while it gave another, Fe₂VAl, a false gap of about 1 eV. In later tests with the DFT code on ScAs and WSi₂, whose bands overlap by over 1 eV, it had the right signs, and missed their small coefficients by up to 7 μV/K. Our only test on a doped crystal whose bands overlap by over 0.1 eV in r²SCAN was Cu₃SbSe₄, which is really a semiconductor, and there it missed measured coefficients by up to 370 μV/K. Our checks add no k-points between the lines that a note describes, so a value can occasionally be off by several times what they show, above all where many bands cross near an edge, as in a supercell."}, "notes": ["Each mass is that of one parabolic band with as many holes and the same conductivity or Seebeck coefficient. Those are of the holes alone, and count the undoped crystal's own among them. The Seebeck mass is null where no such band was found.", "The values without an axis are for grains of all orientations side by side.", "While one sign of carrier conducts, the coefficient depends on how the relaxation time changes with energy, and not on its length. The second set of values has scattering in proportion to the density of states, which in doped crystals missed measurements by more, nearly always falling short, and sometimes had the wrong sign. Among undoped semimetals it had the measured sign in CoSi, NbP, NbAs, TaAs and ScAs, but on r²SCAN's bands not in Fe₂VAl.", "Doping only moves the Fermi level in the static crystal's bands, which is crude at 10²¹ per cm³. Phonon drag and polarons are left out, and whether the crystal can be so doped or so heated isn't calculated."], "caution": "Some of these results are doubtful; see the notes after them.", "structure": {"cell": {"a": 4.107, "b": 4.568, "c": 18.511}, "sites": [["Ca", "2a", 0, 0, 0], ["Ca", "4j", 0.5, 0, 0.1858], ["Al", "4i", 0, 0, 0.4319], ["Ge", "4j", 0.5, 0, 0.3544]], "relaxed_in": "r²SCAN", "starting_structure": "a calculated one from the Materials Project"}, "values": {"net_doping_per_cm3": [1e+18, 1e+19, 1e+20, 1e+21], "seebeck_coefficient_microvolt_per_K": {"300 K": [-1, -1, -1, -4], "600 K": [-2, -2, -2, -6], "900 K": [-3, -3, -4, -7]}, "seebeck_coefficient_with_scattering_by_density_of_states_microvolt_per_K": {"300 K": [-10, -10, -11, -3], "600 K": [-11, -11, -12, -1], "900 K": [-7, -7, -7, 0]}, "seebeck_coefficient_by_axis_microvolt_per_K": {"a": {"300 K": [-5, -5, -6, -13], "600 K": [-11, -11, -12, -20], "900 K": [-17, -17, -17, -25]}, "b": {"300 K": [4, 4, 4, 4], "600 K": [8, 8, 8, 7], "900 K": [11, 11, 11, 9]}, "c": {"300 K": [-6, -6, -7, -22], "600 K": [-16, -16, -17, -36], "900 K": [-28, -28, -29, -43]}}, "conductivity_over_relaxation_time_1e18_per_ohm_m_s": {"300 K": [160, 160, 160, 150], "600 K": [160, 160, 160, 150], "900 K": [160, 160, 150, 150]}, "conductivity_over_relaxation_time_by_axis_1e18_per_ohm_m_s": {"a": {"300 K": [220, 220, 220, 200], "600 K": [220, 220, 220, 190], "900 K": [210, 210, 210, 190]}, "b": {"300 K": [230, 230, 230, 250], "600 K": [230, 230, 230, 250], "900 K": [230, 230, 230, 240]}, "c": {"300 K": [21, 21, 20, 18], "600 K": [20, 20, 20, 17], "900 K": [19, 19, 19, 16]}}, "undoped_seebeck_coefficient_microvolt_per_K": {"300 K": -1, "600 K": -2, "900 K": -3}, "undoped_seebeck_coefficient_with_scattering_by_density_of_states_microvolt_per_K": {"300 K": -10, "600 K": -11, "900 K": -7}, "undoped_seebeck_coefficient_by_axis_microvolt_per_K": {"a": {"300 K": -5, "600 K": -11, "900 K": -17}, "b": {"300 K": 4, "600 K": 8, "900 K": 11}, "c": {"300 K": -6, "600 K": -16, "900 K": -28}}, "undoped_conductivity_over_relaxation_time_1e18_per_ohm_m_s": {"300 K": 160, "600 K": 160, "900 K": 160}, "undoped_conductivity_over_relaxation_time_by_axis_1e18_per_ohm_m_s": {"a": {"300 K": 220, "600 K": 220, "900 K": 210}, "b": {"300 K": 230, "600 K": 230, "900 K": 230}, "c": {"300 K": 21, "600 K": 20, "900 K": 19}}, "undoped_carriers_of_each_sign_per_cm3": {"300 K": 2.8e+21, "600 K": 2.8e+21, "900 K": 2.8e+21}, "fermi_level_below_the_valence_band_top_eV": {"300 K": [0.8, 0.8, 0.81, 0.91], "600 K": [0.8, 0.8, 0.81, 0.91], "900 K": [0.8, 0.8, 0.81, 0.91]}, "conductivity_mass_in_electron_masses": {"300 K": [0.88, 0.88, 0.89, 0.95], "600 K": [0.88, 0.88, 0.89, 0.96], "900 K": [0.89, 0.89, 0.89, 0.97]}, "seebeck_mass_in_electron_masses": {"300 K": [null, null, null, null], "600 K": [0.21, 0.21, 0.21, 0.18], "900 K": [0.21, 0.21, 0.21, 0.18]}, "overlap_of_these_bands_eV": 1.73}, "ground_state": {"method": "r²SCAN", "program": "dft", "energy_above_hull_meV_per_atom": 0, "magnetic_order": "none"}, "notes_on_the_results": {"notes": ["The bands are r²SCAN's, corrected by a fit to HSE06's own levels at 47 k-points. Near the edges the fit misses a point that is left out of it by about 7 meV, on average.", "The bands have an overlap of 1.73 eV. A narrow gap or an overlap can change much with the method, and these results with it.", "Within 0.3 eV of their top, the valence bands have maxima at a point near k = (0.17, 0.06, 0) (2 valleys). Here k is in the reciprocal axes of the conventional cell. Valleys with a barrier of under 15 meV between them count as one. Where two bands cross, the interpolation can make the crossing look like a valley.", "The sums count the calculated bands' states within 1.2 eV of the band edges, with BoltzTraP2's limit on the Fermi function's argument (fd._FD_XMAX) set to 60. For the second set, our script finds the mean squared velocity at each energy in bins of 0.005 meV, on up to eight randomly shifted k-meshes.", "BoltzTraP2 interpolated the bands from 2,224 k-points that symmetry leaves distinct, and misses further points in and around the overlap by about 1 meV. The crystal's lattice planes lie up to 9.3 Å apart, so each k-point near a band edge was put on a line of 12 across the zone, at right angles to those planes. As a check, the sums were repeated with lines of half as many, and with a Fourier series that is smoother from one line to the next, and on a coarser mesh of the interpolated bands, each time with other random shifts. That changes the given tables of Seebeck coefficients and conductivities by 2% or less, with a coefficient's size taken as at least 86 μV/K and at most 500.", "If the real crystal has a gap, even HSE06 may leave it too narrow or closed, since the structure was relaxed without one, which can move the bonds that set it.", "The undoped crystal's own electrons and holes change the coefficient by 10 μV/K or more up to 10²¹ per cm³ at 300 K, up to 10²¹ at 600 K and up to 10²¹ at 900 K, and the second set's often at heavier doping and lower temperature too. Those values, of which some even have their sign reversed, hang on the overlap, and on giving electrons and holes the same relaxation time.", "The undoped values hang on the overlap, and the coefficient above all on the assumption that electrons and holes have the same relaxation time.", "No doping that was calculated gives the coefficient the carriers' own sign, so they have no power factor."]}, "run_times": {"this_property": ["r²SCAN+SOC single point with band energies, 19 runs (7 atoms, 320 k-points): from 14 s (bands at 17 k-points) to 53 s (bands at 175 k-points) on 16 vCPUs, summing to 10 min.", "Gaussian-process model of a hybrid's correction to the bands, 3 runs: 1 s each on 4 vCPUs (Intel Xeon), summing to 3 s.", "HSE06+SOC single point with band energies, 2 runs (7 atoms, 64 k-points, light settings): 4.7 min (bands at 12 k-points) and 12 min (bands at 18 k-points) on 16 vCPUs (AMD EPYC).", "BoltzTraP2, band interpolation and Boltzmann transport, 4 runs (7 atoms, 10 bands): from 64 s to 2.7 min (both of those: 2,224 irreducible k-points) on 4 vCPUs (AMD EPYC), summing to 7.3 min.", "BoltzTraP2, band interpolation and search for valleys (7 atoms, 10 bands, 831 irreducible k-points): 30 s on 4 vCPUs (AMD EPYC).", "Together these used 7.7 vCPU-hours."]}}